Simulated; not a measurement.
{"formula": "Ba5Si3", "space_group": "P4/ncc", "property": "orbital make-up of the electronic states", "method": {"name": "r²SCAN, with Löwdin's projections of the states", "program": "our DFT code", "known_error": "In our tests on 61 crystals, our DFT code and VASP agreed within 0.05 eV on a centre and 1 point on a share nine times in ten, but another choice of orbitals often changes a share by 10 to 60% of itself, and typically moves a centre by 0.1 eV, or by 0.3 for an early metal's d and 0.7 for a metal's p."}, "notes": ["Our DFT code projects the states on free atoms' orbitals, made orthogonal by Löwdin's method, and our own script averages over energy, so counts and shares are approximate.", "A shell's centre is the mean energy of the middle 80% of its filled states, over all its element's atoms, and its marks are the means around their 10% and 90% points. Its count includes its share of the bonds, so a formally empty shell has one too.", "Energies are from the Fermi level, and states are counted down to −17 eV. A shell may have gaps between its marks, so its centre is a mean and needn't be a level. Weight in a distant band can pull a mark far out, and the centre too.", "Densities of states are of both spins, and are converged to about 5%, except beside narrow peaks and in dips. Those at the Fermi level are averaged over about 0.1 eV, so beside a steep edge they take in its tail.", "The rest of the states lies in shells that aren't named, such as most elements' outer s, or in no orbital, as between the atoms. Most metals' empty p shells aren't projected on, so their neighbours' counts and shares take in part of that weight.", "The empty d shell of Ba is projected on for the shares, and not for the counts.", "The d shell of Ba is wide enough to take in part of the neighbours' states, so its weight at the Fermi level can be too high.", "These states are calculated without spin–orbit coupling, which would split Ba 5p."], "caution": "The crystal's structure or ground state is in some doubt; see the notes after the results.", "structure": {"origin_choice": 2, "cell": {"a": 8.51, "c": 16.574}, "sites": [["Ba", "4c", 0.25, 0.25, 0.2166], ["Ba", "16g", 0.0515, 0.5813, 0.1096], ["Si", "4c", 0.25, 0.25, 0.0099], ["Si", "8f", 0.1486, 0.8514, 0.25]], "relaxed_in": "r²SCAN", "starting_structure": "a measured one from the Crystallography Open Database"}, "values": {"filled_shells": {"Ba 5p": {"electrons_per_atom": 6.0, "centre_eV": -14.11, "lower_mark_eV": -14.6, "upper_mark_eV": -13.8}, "Si 3p": {"electrons_per_atom": 4.1, "centre_eV": -1.3, "lower_mark_eV": -3.6, "upper_mark_eV": -0.4}}, "states_at_the_fermi_level_per_eV_per_atom": 0.36, "mean_states_per_eV_per_atom_in_ranges_from_the_fermi_level": {"−1.5 to 0 eV": 0.84, "−0.3 to 0 eV": 0.48, "0 to 0.3 eV": 0.38, "0 to 1.5 eV": 0.76}, "shares_at_the_fermi_level_percent": {"Ba 5d": 49, "Si 3p": 34, "the rest": 16}, "states_at_the_fermi_level_per_eV_per_atom_of_its_element": {"Ba 5d": 0.28, "Si 3p": 0.33}}, "ground_state": {"method": "r²SCAN", "program": "our DFT code", "energy_above_hull_meV_per_atom": 13, "magnetic_order": "ferromagnetic", "kind_of_order_is_decided_in_this_method": false}, "notes_on_the_results": {"notes": ["Within 1.5 eV of the Fermi level the density of states, per eV and atom and averaged over about 0.1 eV, is highest (1.36) at −1.10 eV. It stays above half of that from −1.28 to −0.68 eV. Within 1.5 eV of the Fermi level it is lowest (0.33) at −1.40 eV.", "The remaining notes are on the crystal's structure and ground state.", "Learned potentials relaxed some other structures of this formula and put them higher, and DFT didn't calculate them, so one may still be lower.", "DFT often gives a metal weak moments that the real one lacks, so this one's may not be real."]}, "run_times": {"this_property": ["Our DFT code, r²SCAN single point with density of states, 2 runs (32 atoms, 48 k-points, 256-point k-mesh for the density of states, spin-polarised): 4.2 to 4.6 min each on 16 vCPUs (AMD EPYC).", "Of these, the runs added for the analysis of the shells (methods run: r²SCAN) used 73 vCPU-minutes.", "Of these, the runs added for the analysis of the Fermi level (methods run: r²SCAN) used 68 vCPU-minutes.", "A calculation may also rest on runs that weren't added for it."]}}